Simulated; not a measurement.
{"material": "amorphous SiO₂/largely crystalline HfO₂ with an oxide layer of 75% Zr and 25% Na", "family": "dipole layers between amorphous silica and largely crystalline hafnia", "design": {"dopant": "Zr", "codopant": "Na", "share": 25}, "added_cations_1e14_per_cm2": {"Na": 1.81, "Zr": 5.44}, "method": "Learned potentials made this structure. NEP89 quenched the two films, and PET-MAD relaxed them, and then, with every mass set to 25 u, melted the middle of the stack at 5000 K, held it at 3200 K for 4.5 ps, cooled it to 1400 K in 9 ps and then to 100 K, and relaxed it. r²SCAN at 500 eV (PAW, Γ point, dipole correction) then relaxed it for up to 12 steps, towards 0.12 eV/Å. Atoms tagged 0 stayed where the potentials put them, and those tagged 2 moved as one body. The undoped stacks' and crystalline oxides' values were calculated beforehand in the DFT code, with the same PAW files. A threshold shift is the vacuum step of a blank, which is the same stack with a layer of HfO₂, less this stack's.", "check_against_measurements": "This method missed its check: for six elements, differences between mean shifts were 0.32 V off, where 0.25 was allowed and predicting no change gives 0.44. That supports a large change's direction, and not its size. The other quantities are unchecked. No measured shift was compared for Na. No measured shift was compared for Zr.", "limits": "There is no silicon channel, gate metal or fixed charge, and the layer was put at the interface by hand. The potentials have no explicit long-range electrostatics. PET-MAD's energies favour large dipoles more than r²SCAN's do, so it probably exaggerates differences between layers. The slab's free faces can set its gap. The melt's height is fixed by an assumed volume for each oxide, which the added thickness mostly repeats.", "note": "This is one small glass. Its step scatters from glass to glass by 0.6 to 1.2 V, depending on the layer, so only the mean of many is a prediction. A state's shares are as the DFT code divides it among the atoms, and another division would give other shares.", "zero_of_the_shifts": "The blank only adds HfO₂ to HfO₂, which should shift nothing, yet its vacuum step lies 0.26 ± 0.05 V from that of the stack with no layer, for an unknown cause. So the zero of these shifts is unsure by about that much, and those from the blank were mostly more negative than the measured ones.", "threshold_shift_of_all_cells_V": {"mean": -0.462, "standard_error": 0.076, "cells": 128, "mean_from_the_stack_with_no_layer": -0.198}, "r2SCAN": {"vacuum_step_hafnia_less_silica_eV": -0.352, "slab_gap_eV": 4.237, "highest_filled_state_shares": {"O": 0.95, "Si": 0.01, "Hf": 0.02, "Zr": 0.02, "Na": 0.0}, "lowest_empty_state_shares": {"O": 0.4, "Si": 0.0, "Hf": 0.56, "Zr": 0.04, "Na": 0.0}, "threshold_shift_V": -1.031, "largest_force_left_eV_per_angstrom": 0.304, "dopants": {"Na": {"effective_coordination_number": 4.11, "oxygen_bond_angstrom": 2.388, "share_of_its_oxygens_on_Si": 0.88, "share_of_its_oxygens_on_Hf": 0.12}, "Zr": {"effective_coordination_number": 4.56, "oxygen_bond_angstrom": 2.044, "share_of_its_oxygens_on_Si": 0.31, "share_of_its_oxygens_on_Hf": 0.62}}, "Si_O_Si_bridges": 42, "oxygens_on_one_Si": 12, "O_O_bonds": 0}, "structure_from_the_learned_potentials": {"cell_angstrom": [10.5, 10.5, 29.0], "elements": "O O O O O O O O Si O Si O O O Si O Si O O Si O Si O O Si Si Si O O O Si O O O Si O Si O O O Si O O O O O O O O Si Si Si Si O Si O O O O Si O O Si O Si O Si O O O Si Si Hf O O Hf Hf O O O O Hf O O O O O Hf O Hf O O O O Hf O O Hf O Hf O Hf O O O O O O Hf O O O O Hf Hf Hf O Hf O O Hf O O O Hf O Hf O O O Hf Hf O O Hf O Hf O O O Hf O Hf O O O Zr Na Zr O Zr O O O O Zr O Na Zr O O O O O Zr", "tags": "001010101101101100101000000111100101010101101000101000101111001110101011212122221212212111121121211212122211222212112122112122122122112111121211111111111111111111111", "positions_angstrom": [[5.346, 7.885, 5.561], [6.791, 5.822, 5.962], [3.739, 8.192, 16.527], [0.037, 2.566, 6.777], [5.503, 5.046, 11.877], [3.437, 4.273, 8.196], [9.144, 1.848, 13.233], [1.665, 0.792, 5.808], [7.198, 8.302, 11.135], [8.463, 1.464, 10.457], [1.586, 2.216, 6.571], [7.319, 4.473, 10.037], [1.982, 9.752, 10.535], [2.336, 8.826, 7.307], [8.449, 0.219, 9.409], [1.95, 3.614, 10.123], [7.77, 0.373, 6.409], [4.191, 5.452, 5.937], [10.239, 3.069, 11.207], [1.474, 7.513, 7.783], [6.021, 2.406, 11.449], [8.383, 5.905, 6.231], [7.542, 0.557, 8.005], [5.347, 9.317, 7.757], [9.937, 8.491, 6.021], [5.214, 8.133, 8.872], [2.143, 9.734, 5.946], [1.009, 5.627, 11.523], [6.246, 8.943, 12.258], [3.88, 8.209, 9.766], [0.35, 9.69, 10.574], [5.153, 6.782, 7.956], [8.458, 3.424, 8.096], [3.357, 2.817, 17.643], [2.932, 2.97, 9.011], [4.626, 0.008, 10.644], [5.375, 6.476, 6.359], [6.801, 0.453, 16.922], [8.534, 5.994, 7.856], [3.687, 8.636, 12.362], [9.028, 3.075, 6.598], [5.085, 9.655, 14.428], [9.741, 5.509, 9.831], [8.937, 9.77, 6.11], [10.418, 8.115, 10.883], [9.098, 7.178, 5.484], [3.725, 9.862, 5.505], [1.899, 6.135, 7.004], [10.049, 10.255, 9.224], [8.52, 4.809, 8.966], [5.065, 8.55, 13.301], [2.922, 4.879, 6.765], [5.168, 9.394, 6.128], [10.449, 7.977, 7.475], [8.283, 0.638, 17.514], [0.84, 8.941, 5.242], [6.356, 7.675, 9.893], [10.486, 0.316, 11.702], [7.932, 9.486, 10.326], [1.054, 3.971, 11.447], [6.382, 10.398, 5.696], [2.355, 1.893, 7.957], [3.509, 9.338, 10.899], [4.16, 2.366, 9.803], [9.533, 1.681, 11.695], [8.192, 1.866, 5.901], [4.641, 1.583, 11.15], [2.261, 3.598, 5.973], [1.5, 6.982, 9.31], [8.988, 4.465, 5.746], [0.325, 6.592, 10.392], [6.619, 3.951, 11.46], [3.897, 2.458, 23.333], [0.907, 7.726, 20.147], [2.608, 4.211, 23.703], [5.35, 9.695, 16.395], [1.231, 4.21, 22.233], [0.109, 9.46, 21.937], [7.889, 5.953, 21.743], [7.883, 9.455, 21.742], [0.904, 2.359, 18.252], [3.893, 9.458, 23.334], [6.566, 2.226, 14.882], [5.362, 5.959, 21.935], [5.048, 7.708, 23.754], [8.899, 4.255, 19.65], [2.635, 9.458, 21.751], [9.934, 6.056, 19.81], [3.574, 4.271, 19.712], [7.417, 4.315, 18.303], [0.855, 4.38, 16.394], [7.853, 7.707, 23.695], [8.716, 9.674, 18.191], [7.688, 4.14, 12.699], [1.23, 7.711, 22.235], [5.967, 5.969, 18.171], [2.602, 0.708, 23.705], [7.287, 7.893, 18.506], [0.756, 6.023, 18.329], [3.899, 5.958, 23.331], [0.303, 0.67, 20.223], [6.482, 4.21, 22.228], [5.754, 0.795, 20.209], [10.294, 7.711, 23.758], [5.049, 4.209, 23.756], [2.605, 7.711, 23.707], [1.608, 1.101, 15.513], [3.575, 7.72, 19.454], [9.142, 9.458, 23.326], [2.639, 5.962, 21.75], [0.111, 2.461, 21.937], [5.358, 9.461, 21.938], [6.124, 4.194, 20.111], [9.144, 2.46, 23.327], [10.072, 2.509, 19.744], [4.721, 2.524, 19.532], [5.045, 0.71, 23.758], [4.608, 6.002, 19.776], [7.852, 0.711, 23.691], [10.292, 0.709, 23.755], [5.011, 6.495, 16.391], [8.938, 7.826, 19.814], [7.855, 4.212, 23.704], [1.354, 9.568, 18.105], [6.475, 0.71, 22.226], [7.886, 2.467, 21.743], [10.355, 9.342, 19.56], [0.114, 5.961, 21.942], [10.296, 4.208, 23.757], [3.407, 0.726, 19.24], [1.228, 0.71, 22.233], [9.143, 5.957, 23.329], [3.332, 5.826, 17.548], [6.195, 7.523, 20.178], [6.478, 7.71, 22.225], [5.471, 4.772, 15.575], [2.105, 7.621, 17.646], [8.695, 5.952, 14.709], [4.101, 0.752, 16.49], [2.637, 2.456, 21.751], [1.948, 4.23, 18.173], [5.359, 2.461, 21.938], [2.232, 0.992, 17.404], [0.863, 4.192, 20.095], [8.578, 6.186, 17.979], [6.537, 7.86, 16.498], [7.241, 5.967, 13.428], [3.907, 4.914, 13.505], [5.064, 2.719, 16.074], [8.399, 3.901, 16.57], [10.0, 5.788, 16.342], [8.508, 1.783, 18.67], [9.136, 1.1, 16.208], [5.922, 2.926, 17.948], [3.612, 1.518, 12.381], [2.365, 1.974, 13.906], [1.674, 3.547, 12.86], [4.289, 5.672, 10.048], [8.45, 2.51, 15.018], [3.582, 3.095, 14.785], [7.944, 7.111, 11.928], [5.349, 7.056, 13.977], [0.754, 7.338, 16.213], [5.636, 9.219, 18.421], [4.445, 9.657, 19.916]]}, "structure_after_r2SCAN": {"cell_angstrom": [10.5, 10.5, 29.0], "elements": "O O O O O O O O Si O Si O O O Si O Si O O Si O Si O O Si Si Si O O O Si O O O Si O Si O O O Si O O O O O O O O Si Si Si Si O Si O O O O Si O O Si O Si O Si O O O Si Si Hf O O Hf Hf O O O O Hf O O O O O Hf O Hf O O O O Hf O O Hf O Hf O Hf O O O O O O Hf O O O O Hf Hf Hf O Hf O O Hf O O O Hf O Hf O O O Hf Hf O O Hf O Hf O O O Hf O Hf O O O Zr Na Zr O Zr O O O O Zr O Na Zr O O O O O Zr", "tags": "001010101101101100101000000111100101010101101000101000101111001110101011212122221212212111121121211212122211222212112122112122122122112111121211111111111111111111111", "positions_angstrom": [[5.346, 7.885, 5.561], [6.791, 5.822, 5.962], [3.702, 8.956, 16.24], [0.037, 2.566, 6.777], [5.604, 5.128, 11.966], [3.437, 4.273, 8.196], [8.925, 1.823, 13.073], [1.665, 0.792, 5.808], [7.141, 8.35, 11.072], [8.44, 1.475, 10.348], [1.586, 2.216, 6.571], [7.325, 4.533, 10.068], [1.936, 9.874, 10.302], [2.336, 8.826, 7.307], [8.452, 0.207, 9.358], [1.82, 3.521, 10.027], [7.77, 0.373, 6.409], [4.191, 5.452, 5.937], [10.117, 3.129, 11.168], [1.474, 7.513, 7.783], [6.152, 2.51, 11.451], [8.383, 5.905, 6.231], [7.542, 0.557, 8.005], [5.347, 9.317, 7.757], [9.937, 8.491, 6.021], [5.214, 8.133, 8.872], [2.143, 9.734, 5.946], [1.022, 5.612, 11.477], [6.058, 9.13, 11.954], [3.917, 8.33, 9.777], [0.325, 9.724, 10.478], [5.153, 6.782, 7.956], [8.458, 3.424, 8.096], [3.315, 3.401, 17.396], [2.932, 2.97, 9.011], [4.535, 0.252, 10.484], [5.375, 6.476, 6.359], [6.56, 1.296, 16.728], [8.534, 5.994, 7.856], [3.519, 9.032, 12.294], [9.028, 3.075, 6.598], [5.191, 10.164, 14.1], [9.748, 5.528, 9.808], [8.937, 9.77, 6.11], [10.439, 8.144, 10.844], [9.098, 7.178, 5.484], [3.725, 9.862, 5.505], [1.899, 6.135, 7.004], [10.03, 10.251, 9.115], [8.52, 4.809, 8.966], [4.953, 8.954, 13.11], [2.922, 4.879, 6.765], [5.168, 9.394, 6.128], [10.449, 7.977, 7.475], [8.085, 1.337, 17.274], [0.84, 8.941, 5.242], [6.399, 7.626, 9.811], [10.445, 0.343, 11.593], [7.957, 9.466, 10.255], [0.995, 3.947, 11.371], [6.382, 10.398, 5.696], [2.355, 1.893, 7.957], [3.454, 9.557, 10.754], [4.247, 2.646, 9.851], [9.481, 1.685, 11.603], [8.192, 1.866, 5.901], [4.728, 1.758, 11.147], [2.261, 3.598, 5.973], [1.518, 7.001, 9.302], [8.988, 4.465, 5.746], [0.341, 6.612, 10.374], [6.744, 4.041, 11.583], [3.849, 3.167, 22.983], [0.831, 8.433, 19.803], [2.56, 4.92, 23.353], [5.24, 10.41, 16.052], [1.184, 4.919, 21.883], [0.061, 10.169, 21.586], [7.841, 6.662, 21.392], [7.836, 10.164, 21.392], [0.824, 3.052, 17.93], [3.846, 10.167, 22.983], [6.449, 2.741, 14.517], [5.314, 6.668, 21.585], [5.0, 8.417, 23.404], [8.849, 4.961, 19.271], [2.588, 10.167, 21.4], [9.904, 6.734, 19.456], [3.522, 5.006, 19.335], [7.403, 5.018, 17.877], [0.86, 5.032, 16.066], [7.806, 8.416, 23.344], [8.503, 10.367, 17.94], [7.823, 4.326, 12.792], [1.183, 8.42, 21.884], [5.913, 6.689, 17.836], [2.555, 1.417, 23.354], [7.22, 8.559, 18.131], [0.746, 6.721, 17.979], [3.851, 6.667, 22.981], [0.245, 1.364, 19.866], [6.435, 4.918, 21.878], [5.688, 1.5, 19.86], [10.246, 8.42, 23.408], [5.002, 4.918, 23.405], [2.558, 8.42, 23.356], [1.381, 1.698, 15.348], [3.539, 8.353, 19.063], [9.094, 10.167, 22.975], [2.591, 6.671, 21.399], [0.064, 3.169, 21.587], [5.31, 10.169, 21.588], [6.06, 4.923, 19.788], [9.096, 3.168, 22.976], [9.991, 3.212, 19.426], [4.658, 3.222, 19.202], [4.997, 1.418, 23.407], [4.62, 6.663, 19.49], [7.804, 1.42, 23.34], [10.244, 1.418, 23.404], [4.957, 7.171, 16.018], [8.864, 8.465, 19.448], [7.807, 4.92, 23.353], [1.215, 10.219, 17.779], [6.427, 1.419, 21.875], [7.838, 3.176, 21.392], [10.243, 10.029, 19.244], [0.067, 6.67, 21.592], [10.249, 4.916, 23.406], [3.411, 1.257, 18.784], [1.181, 1.419, 21.882], [9.096, 6.666, 22.978], [3.259, 6.478, 17.019], [6.113, 8.293, 19.843], [6.43, 8.419, 21.874], [5.81, 5.478, 15.266], [2.074, 8.309, 17.309], [8.704, 6.478, 14.502], [3.936, 1.499, 15.782], [2.589, 3.165, 21.401], [1.924, 4.903, 17.807], [5.312, 3.169, 21.587], [2.076, 1.644, 17.169], [0.808, 4.892, 19.75], [8.548, 6.854, 17.562], [6.455, 8.57, 16.126], [7.056, 6.134, 13.563], [3.599, 5.597, 13.069], [5.102, 3.383, 15.773], [8.291, 4.381, 16.225], [10.067, 6.485, 15.998], [8.406, 2.476, 18.402], [8.972, 1.616, 15.958], [5.827, 3.71, 17.654], [3.781, 1.717, 12.417], [2.669, 2.335, 14.004], [1.629, 3.488, 12.749], [5.123, 5.221, 9.667], [8.362, 2.954, 14.646], [3.598, 3.934, 14.597], [7.783, 7.244, 12.008], [5.092, 7.491, 13.855], [0.811, 8.01, 15.805], [5.606, 9.886, 18.036], [4.466, 10.265, 19.568]]}, "run_times": ["melt and quench of 2 cells with the learned potential PET-MAD, 64 runs (165 atoms): 2,110 to 6,546 s each on 4 vCPUs (AMD EPYC, Intel Xeon).", "r²SCAN relaxation, 128 runs (165 atoms): 109 to 1,124 s each on 16 vCPUs (AMD EPYC, Intel Xeon).", "HSE06 single point, 4 runs (165 atoms): 453 to 757 s each on 16 vCPUs (AMD EPYC)."]}